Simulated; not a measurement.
{"formula": "Pd5Se", "space_group": "C2/m", "property": "optical response and colour of a metal", "method": {"name": "r²SCAN", "program": "dft", "known_error": "In our tests on 21 metals, its reflectance near 633 nm missed the measured one by 4 percentage points in the median, but by 19 to 28 in copper, TiN and AuAl₂, and in an earlier test by 38 in VN."}, "notes": ["The spectrum is that of independent particles, without local fields or spin–orbit coupling. The free electrons' damping isn't calculated, but taken as 0.1 eV. The transitions between bands are smeared by 0.1 eV, and their lifetimes, which would smooth peaks and dips, are left out.", "A reflectance is a flat surface's at normal incidence, and the colour is that of its mirror reflection in daylight. They and ε are means over polarisations. The film is free-standing and has that mean ε, and the sunlight is AM1.5G. The sphere is far smaller than the wavelength, and a value for a range is a mean over photon energy.", "The lowest plasmon is taken as the first energy at which ε₁ rises through zero with an ε₂ under 2, or under 5 if that zero is sharp."], "structure": {"cell": {"a": 9.22, "b": 4.381, "c": 5.435, "beta": 122.8}, "sites": [["Pd", "2a", 0, 0, 0], ["Pd", "4i", 0.3076, 0, 0.6737], ["Pd", "4i", 0.3586, 0, 0.2065], ["Se", "2c", 0, 0, 0.5]], "relaxed_in": "r²SCAN", "starting_structure": "a calculated one from the Alexandria database"}, "values": {"unscreened_plasma_energy_of_free_electrons_eV": 4.16, "least_unscreened_plasma_energy_over_polarisations_eV": 3.59, "polarisation_of_plasmon_and_onset": "in the direction in which the crystal conducts best", "lowest_plasmon_eV": null, "interband_onset_eV": null, "reflectance_percent": {"450 nm": 55, "550 nm": 59, "633 nm": 63, "650 nm": 64}, "permittivity_at_633_nm": {"ε1": -8.0, "ε2": 21}, "interband_ε2": {"0.5 eV": 64, "0.75 eV": 54, "1 eV": 49, "1.25 eV": 38, "1.5 eV": 29, "2 eV": 20, "3 eV": 12, "5 eV": 5.6}, "plasmonic_quality_−ε1/ε2_at_633_nm": 0.38, "colour_CIELAB": {"L*": 82, "a*": 1, "b*": 4, "C*": 4}, "sunlight_absorbed_by_an_opaque_piece_percent": 36, "daylight_through_a_10_nm_film_percent": 23, "width_of_hyperbolic_range_eV": 0.0, "absorption_of_a_small_sphere_in_water_um2_per_um3": {"400 to 700 nm": 17, "700 to 1350 nm": 4.1}, "mean_interband_ε2_from_800_to_2500_nm": 46}, "ground_state": {"method": "r²SCAN", "program": "dft", "energy_above_hull_meV_per_atom": 48, "magnetic_order": "none"}, "notes_on_the_results": {"notes": ["The free electrons' plasma energy is 4.16 eV (4.5 nearly perpendicular to the bc plane, 4.4 along b and 3.6 at 8° from c). The plasmon is given for light polarised in the direction in which the crystal conducts best. That polarisation's ε₁ first rises through zero at 6.21 eV, but with an ε₂ of 3.7 that is too damped to count as a plasmon. With such a loss a zero counts only if its width is under a fifth of its energy, and this one's width is 2.59 eV. That polarisation has no plasmon up to 24 eV.", "For light polarised in the direction in which the crystal conducts best, the ε₂ of the transitions between bands is already over 1 at 0.3 eV, the lowest energy that is looked at, so no onset is given.", "At 633 nm, depending on the polarisation, the reflectance runs from 61 to 65%, a contrast of 4 points.", "The absorption of a small sphere of it in water has no strong, clear peak between 0.5 and 5 eV, but rises to 90 μm² per μm³ by 5 eV. The sphere's plasmon needs ε₁ near −3.5 and a small ε₂.", "From 7.27 eV to 8 eV, the highest that is looked at, ε₁ is negative for one polarisation and positive for another, and that is the widest of several such stretches. But to count as hyperbolic it has to be larger in size than ε₂ in both, and no such range is 0.05 eV wide. Within that stretch it comes nearest at 7.44 eV, where ε is −0.35 + 3.8i nearly perpendicular to the bc plane and 0.32 + 3.3i along b."]}, "run_times": {"this_property": ["r²SCAN single point with independent-particle optics (6 atoms, 640 k-points, 54 empty bands): 65 min on 4 vCPUs (Intel Xeon)."]}}